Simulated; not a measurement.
{"formula": "La2Zn5Sn", "space_group": "Cmcm", "property": "Bader charges", "method": {"name": "r²SCAN, with Bader's analysis of the density", "program": "our DFT code", "known_error": "In our tests on over 100 crystals, our DFT code's and VASP's mean charges of an element differed by 0.01 e in the median, and by about 0.3 e at most, in perchlorates, where our DFT code's match a calculation with all the electrons."}, "notes": ["Sites are numbered by element in the order of the structure's list, and are given only where an element's atoms differ by 0.05 e or more.", "A Bader charge is not an oxidation state: in a salt it's usually smaller, and in an alloy it also counts how the atoms share the space.", "Our own script averages the atoms' charges, and gives any maximum of the density on a bond between two like atoms of a non-metal or metalloid to those atoms.", "Electrons between the atoms, as in an electride, count as an atom's unless the density has a maximum there.", "The values leave out spin–orbit coupling."], "values": {"mean_charges_e": {"La": 1.44, "Zn": -0.35, "Sn": -1.11}, "charges_of_unlike_sites_e": {"La1": 1.47, "La2": 1.41, "Zn1": -0.18, "Zn2": -0.43, "Zn3": -0.36}, "mean_basin_volumes_Å3": {"La": 23.3, "Zn": 18.7, "Sn": 32.5}}, "structure": {"cell": {"a": 4.541, "b": 16.719, "c": 9.099}, "sites": [["La", "4a", 0, 0, 0], ["La", "4c", 0, 0.2079, 0.25], ["Zn", "4c", 0, 0.3971, 0.25], ["Zn", "8f", 0, 0.1847, 0.6096], ["Zn", "8f", 0, 0.3432, 0.5129], ["Sn", "4c", 0, 0.5573, 0.25]], "relaxed_in": "r²SCAN", "starting_structure": "a measured one from the Crystallography Open Database"}, "ground_state": {"method": "r²SCAN", "program": "our DFT code", "energy_above_hull_meV_per_atom": 1, "magnetic_order": "none"}, "run_times": {"this_property": ["Our DFT code, r²SCAN single point with Bader charges (16 atoms, 270 k-points): 25 s on 16 vCPUs (AMD EPYC)."]}}